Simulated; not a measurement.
{"formula": "TiTa3Nb2", "space_group": "Cmmm", "property": "orbital make-up of the electronic states", "method": {"name": "r²SCAN, with Löwdin's projections of the states", "program": "our DFT code", "known_error": "In our tests on 61 crystals, our DFT code and VASP agreed within 0.05 eV on a centre and 1 point on a share nine times in ten, but another choice of orbitals often changes a share by 10 to 60% of itself, and typically moves a centre by 0.1 eV, or by 0.3 for an early metal's d and 0.7 for a metal's p."}, "notes": ["Our DFT code projects the states on free atoms' orbitals, made orthogonal by Löwdin's method, and our own script averages over energy, so counts and shares are approximate.", "A shell's centre is the mean energy of the middle 80% of its filled states, over all its element's atoms, and its marks are the means around their 10% and 90% points. Its count includes its share of the bonds, so a formally empty shell has one too.", "Energies are from the Fermi level, and states are counted down to −17 eV. A shell may have gaps between its marks, so its centre is a mean and needn't be a level. Weight in a distant band can pull a mark far out, and the centre too.", "Densities of states are of both spins, and are converged to about 5%, except beside narrow peaks and in dips. Those at the Fermi level are averaged over about 0.1 eV, so beside a steep edge they take in its tail.", "The rest of the states lies in shells that aren't named, such as most elements' outer s, or in no orbital, as between the atoms. Most metals' empty p shells aren't projected on, so their neighbours' counts and shares take in part of that weight.", "These states are calculated without spin–orbit coupling, which would split Ta 5d.", "The remaining notes are on the crystal's structure and ground state.", "r²SCAN can give a metal moments that are too large, or that the real one lacks, and can choose the wrong order."], "structure": {"cell": {"a": 4.635, "b": 13.994, "c": 3.312}, "sites": [["Ti", "2a", 0, 0, 0], ["Ta", "2c", 0.5, 0, 0.5], ["Ta", "4i", 0, 0.3336, 0], ["Nb", "4j", 0, 0.1662, 0.5]], "relaxed_in": "r²SCAN", "starting_structure": "a calculated one from the Alexandria database"}, "values": {"filled_shells": {"Ti 3d": {"electrons_per_atom": 2.8, "centre_eV": -1.25, "lower_mark_eV": -3.1, "upper_mark_eV": -0.2}, "Ta 5d": {"electrons_per_atom": 4.0, "centre_eV": -1.66, "lower_mark_eV": -3.4, "upper_mark_eV": -0.3}, "Nb 4d": {"electrons_per_atom": 4.4, "centre_eV": -1.7, "lower_mark_eV": -3.5, "upper_mark_eV": -0.3}}, "states_at_the_fermi_level_per_eV_per_atom": 1.33, "mean_states_per_eV_per_atom_in_ranges_from_the_fermi_level": {"−1.5 to 0 eV": 1.52, "−0.3 to 0 eV": 1.5, "0 to 0.3 eV": 1.26, "0 to 1.5 eV": 0.73}, "shares_at_the_fermi_level_percent": {"Ta 5d": 39, "Nb 4d": 28, "Ti 3d": 18, "the rest": 16}, "states_at_the_fermi_level_per_eV_per_atom_of_its_element": {"Ti 3d": 1.39, "Ta 5d": 1.04, "Nb 4d": 1.11}}, "ground_state": {"method": "r²SCAN", "program": "our DFT code", "energy_above_hull_meV_per_atom": 41, "magnetic_order": "antiferromagnetic"}, "notes_on_the_results": {"notes": ["Within 1.5 eV of the Fermi level the density of states, per eV and atom and averaged over about 0.1 eV, is highest (1.75) at −1.35 eV. It stays above half of that from −1.68 to +0.58 eV, which reaches beyond those 1.5 eV. Within 1.5 eV of the Fermi level it is lowest (0.32) at +1.35 eV."]}, "run_times": {"this_property": ["Our DFT code, r²SCAN single point with density of states (12 atoms, 384 k-points, 2,250-point k-mesh for the density of states, spin-polarised): 84 s on 16 vCPUs (AMD EPYC)."]}}